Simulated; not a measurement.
{"formula": "Ti3Co2Zn3", "space_group": "P-62m", "property": "electric field gradients and quadrupole couplings", "method": {"name": "r²SCAN", "program": "dft", "known_error": "In our tests on 74 crystals, none a known magnet or with a U, 83 quadrupole couplings lay typically 10% from the measured ones, but small ones can be far off, and in four salts with nearly degenerate d orbitals Fe's Mössbauer splittings were mostly 1.6 to 3 times too large."}, "notes": ["The gradients are for atoms at rest. Vzz is the tensor's principal value of largest size. A coupling is the size of eQVzz/h, for the isotope's tabulated quadrupole moment Q (Stone, IAEA, INDC(NDS)-0833, 2021).", "The gradients are those of the magnetic state, whose order, uneven filling of the orbitals or slight distortion can give a site a gradient or an asymmetry that the structure's symmetry forbids. Where it makes a site's atoms differ, the largest is given. An NQR line leaves out the hyperfine field of that order, which would split it.", "The remaining notes are on the crystal's structure and ground state.", "r²SCAN puts the magnetic metals Cr, Fe and Co too low in energy beside many of their compounds, so one that has been made can seem unstable, most of all where that element is among its competing phases.", "r²SCAN can give a metal moments that are too large, or that the real one lacks, and can choose the wrong order."], "caution": "Some of these results are doubtful; see the notes after them.", "values": {"sites": {"Ti": {"Vzz_1e21_V_per_m2": 3.87, "asymmetry": 0.54, "isotope": "49Ti", "quadrupole_coupling_size_MHz": 23.1, "highest_NQR_line_MHz": 4.81}, "Co": {"Vzz_1e21_V_per_m2": 4.55, "asymmetry": 0.0, "Vzz_axis": "along c", "isotope": "59Co", "quadrupole_coupling_size_MHz": 46.2, "highest_NQR_line_MHz": 9.91}, "Zn": {"Vzz_1e21_V_per_m2": -4.97, "asymmetry": 0.83, "isotope": "67Zn", "quadrupole_coupling_size_MHz": 14.7, "highest_NQR_line_MHz": 3.99}}}, "structure": {"cell": {"a": 6.656, "c": 2.927}, "sites": [["Ti", "3f", 0.4252, 0, 0], ["Co", "2d", "1/3", "2/3", 0.5], ["Zn", "3g", 0.7732, 0, 0.5]], "relaxed_in": "r²SCAN", "starting_structure": "a calculated one from the Alexandria database"}, "ground_state": {"method": "r²SCAN", "program": "dft", "energy_above_hull_meV_per_atom": 65, "magnetic_order": "antiferromagnetic"}, "notes_on_the_results": {"notes": ["By Löwdin's projections, Co's d orbitals hold 7.94 electrons, and dxy + dx²−y² − (dxz + dyz)/2 − dz² is +0.09, with z along the axis of Vzz. These counts move charge from anions to cations, so they compare only between sites with like neighbours, and to about 0.03 electron. A positive imbalance makes Vzz more positive, but uneven p orbitals, which aren't counted, often outweigh it.", "At Ti and Zn, a coarser mesh of k-points may change the gradient by up to a quarter, or by 0.04 × 10²¹ V/m² where it is small.", "Where the asymmetry is near 1, Vzz's sign and axis say little."]}, "run_times": {"this_property": ["r²SCAN single point with electric field gradients, 2 runs (8 atoms, spin-polarised): 1.9 min (2,200 k-points) and 3.4 min (4,116 k-points) on 16 vCPUs (AMD EPYC).", "r²SCAN single point (8 atoms, 1,088 k-points, spin-polarised): 62 s on 16 vCPUs (AMD EPYC).", "Together these used 1.7 vCPU-hours."]}}